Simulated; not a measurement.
{"formula": "FePt", "space_group": "Pmma", "property": "relaxed structure and formation energy", "method": {"name": "r²SCAN", "program": "our DFT code", "known_error": "On magnetic metals in our tests, it missed measured formation enthalpies by 0.08 eV per atom and volumes by 2% on average. Its competing phases and elements may have used one too. Put on one zero, their energies agreed within 0.13 meV per atom in nine of ten, but about one magnetic run in fifty ended in another state."}, "notes": ["A learned potential took the relaxation's first steps, and DFT finished it. No distortion of lower symmetry was looked for, except any that an order of spins or orbitals brings, so the crystal may be unstable against one.", "The values with spin–orbit coupling rest on a further run, with no atom moved and the spins started along c. All the others leave it out. In our tests on six compounds, our DFT code and VASP differed by 0.01 eV per atom on average in the coupling's effect on the formation energy.", "The hull is built from a list of measured and predicted phases of these elements, in the same method. Most of those were relaxed by a learned potential and then loosely by DFT, which in a few left the potential's cell as it was.", "In our tests the cohesive energies of 22 transition metals missed by 0.4 eV per atom on average, and a compound carries its elements' errors in proportion.", "The states at the Fermi level are averaged over about 0.1 eV.", "The formation energy is relative to ferromagnetic bcc Fe and fcc Pt.", "r²SCAN puts the magnetic metals Cr, Fe and Co too low in energy beside many of their compounds, so one that has been made can seem unstable, most of all where that element is among its competing phases. In our tests, the formation energies of CoSb, Co₂P, Zr₂Co, HfCo₂, FeGe, FeSi and Cr₃Si lay about 0.1 to 0.2 eV per atom above measured ones, but those of Pt's alloys with Cr or Fe (CrPt₃, FePt, FePt₃ and Fe₃Pt) lay about as far below.", "r²SCAN can give a metal moments that are too large, or that the real one lacks, and can choose the wrong order."], "structure": {"cell": {"a": 4.456, "b": 2.716, "c": 4.627}, "sites": [["Fe", "2e", 0.25, 0, 0.1864], ["Pt", "2f", 0.25, 0.5, 0.6902]], "relaxed_in": "r²SCAN", "before_relaxation": {"source": "a calculated one from the Alexandria database", "space_group": "Pmma", "cell": {"a": 4.413, "b": 2.708, "c": 4.684}, "sites": [["Fe", "2e", 0.25, 0, 0.1733], ["Pt", "2f", 0.25, 0.5, 0.684]]}}, "values": {"formation_energy_eV_per_atom": -0.301, "energy_above_hull_meV_per_atom": 40, "cohesive_energy_eV_per_atom": 5.47, "band_gap_eV": 0.0, "states_at_fermi_level_per_eV_per_atom": 0.52, "unenhanced_sommerfeld_coefficient_mJ_per_K2_per_mol_of_atoms": 1.24, "density_g_per_cm3": 14.88, "volume_Å3_per_atom": 14.0, "magnetic_order": "ferromagnetic", "kind_of_order_is_decided_in_this_method": true, "net_moment_μB_per_formula_unit": 3.63, "formation_energy_with_spin_orbit_eV_per_atom": -0.287, "band_gap_with_spin_orbit_eV": 0.0, "states_at_fermi_level_with_spin_orbit_per_eV_per_atom": 0.54, "dimensions_of_bonding": 3, "is_polar": false, "nearest_neighbours_Å": {"Fe–Pt": 2.67}, "neighbours": {"Fe": "8 Pt (6 at 2.67 and 2 at 2.70 Å) and 4 Fe (2 at 2.72 and 2 at 2.82 Å) [anticuboctahedron]", "Pt": "8 Fe (6 at 2.67 and 2 at 2.70 Å) and 4 Pt (2 at 2.72 and 2 at 2.84 Å) [anticuboctahedron]"}, "lowest_mixture_of_other_formulas": [{"formula": "Fe3Pt2", "space_group": "P4/mmm", "share_of_atoms": 0.556, "formation_energy_eV_per_atom": -0.271, "structure_is_by_analogy": true}, {"formula": "Fe3Pt5", "space_group": "Cmmm", "share_of_atoms": 0.444, "formation_energy_eV_per_atom": -0.318, "structure_is_from": "Alexandria"}], "energy_above_that_mixture_meV_per_atom": -9}, "measured": ["Measured on PtFe (P4/mmm): band gap 0 eV (metallic, no gap).", "Measured on PtFe (tetraferroplatinum, tetragonal, P4/mmm): density 15.16 g/cm³.", "Measured on PtFe (tetraferroplatinum, P4/mmm): density 15.07 g/cm³.", "Measured on PtFe (P4/mmm): density 15.5 g/cm³ (equiatomic permanent-magnet alloy).", "Measured on FePt (P4/mmm): formation enthalpy -45.9 kJ/mol (give or take 0.02).", "Measured on FePt (P4/mmm): formation enthalpy -45.9 kJ/mol, or -0.238 eV per atom (give or take 0.02).", "Measured on FePt (P4/mmm): formation enthalpy -46 kJ/mol (high-temperature direct synthesis calorimetry).", "Measured on FePt (P4/mmm): net moment 1.7 μB/atom.", "Measured on FePt (P4/mmm): saturation moment per atom 1.7 μB (magnetization).", "Measured on FePt (L1_0, P4/mmm): saturation moment per atom 1.7 μB (approximate value, magnetometry).", "Measured on FePt (P4/mmm): volume 13.70 Å³/atom (diffraction).", "Measured on FePt (P4/mmm): volume 13.80 Å³/atom (diffraction)."], "notes_on_the_results": {"notes": ["The crystal lies 40 meV per atom above another structure of this formula, a measured one (COD 1540807) in space group P4/mmm. That structure has a formation energy of −0.341 eV per atom and 13.9 Å³ per atom, and is listed with 2 atoms in its primitive cell. On its own mesh of k-points, that structure's gap is zero in r²SCAN."]}, "run_times": {"relaxation_and_ground_state": ["The learned potential PET-OMat, first guess at the structure, which DFT may not use (4 atoms): 10 s on 4 vCPUs (AMD EPYC).", "Our DFT code, r²SCAN single point, 12 runs: from 8 s (4 atoms, 160 k-points, spin-polarised) to 28 s (8 atoms, 360 k-points, spin-polarised, light settings) on 4 vCPUs (AMD EPYC), summing to 2.9 min.", "Our DFT code, r²SCAN single point, 7 runs (spin-polarised): from 7 s (8 atoms, 360 k-points, light settings) to 23 s (8 atoms, 1,870 k-points) on 16 vCPUs (AMD EPYC), summing to 86 s.", "Our DFT code, r²SCAN relaxation, 7 runs (spin-polarised): from 10 s (4 atoms, 672 k-points, 6 steps) to 39 s (16 atoms, 168 k-points, 8 steps) on 16 vCPUs (AMD EPYC), summing to 2.1 min.", "Our DFT code, r²SCAN single point (4 atoms, 720 k-points, spin-polarised, light settings): 19 s on 4 vCPUs (AMD EPYC).", "Our DFT code, r²SCAN single point with band energies (4 atoms, 3,740 k-points, bands at 569 k-points, spin-polarised): 18 s on 16 vCPUs (AMD EPYC).", "Our DFT code, r²SCAN single point with density of states (4 atoms, 2,662 k-points, spin-polarised): 16 s on 16 vCPUs (AMD EPYC).", "Our DFT code, r²SCAN+SOC single point with density of states (4 atoms, 2,662 k-points): 2.4 min on 16 vCPUs (AMD EPYC).", "Together these used 2.0 vCPU-hours."]}}